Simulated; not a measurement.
{"what": "Modifying a surface, as before an etch: added F, on bare InP(110)", "coverage": "24 F atoms in the cell, which is 16.3 per nm², or 4 for each (1×1) cell of the unreconstructed face", "series": "The coverage changes, through 2, 4, 6, 8, 12, 16, 18, 24 and 30 in the cell.", "method": "Plane-wave PAW DFT in our DFT code, with a smooth cutoff centred on 570 eV, a Γ-centred 3×3 mesh, a dipole correction, and Gaussian smearing of 0.02 eV, extrapolated to zero. Slabs and gases were relaxed in r²SCAN+rVV10. RPBE, rev-vdW-DF2 and HSE06 are single points on the r²SCAN+rVV10 structures and lattice, and of those only rev-vdW-DF2 has dispersion. The cell keeps the untreated lattice, so a modified layer can be strained. Energies have no zero-point, thermal or spin–orbit terms, and none is a barrier. Each slab's energy had a search for lower electronic states, spin-polarised ones included (a lighter one in HSE06). Each gas is the lowest of a few shapes, in each functional's own lowest spin, which needn't be the measured ground state.", "starting_surface": "In₃₀P₃₀, over 147.0 Å². The slab was cut from the bulk crystal, with 5 atomic layers and a bare, relaxed back. The lowest 2 are held.", "search": "Basin hopping with short anneals, on the learned potentials PET-MAD-XS and PET-MAD-S (1.6), which have no spin, tried 15,389 structures, with the added atoms on the surface, in its bonds and beneath it. From the lowest, 400 more were tried on another learned potential. In at least one round the lowest there didn't count, as part of its layer had come off or stood too high. The lowest structures on like materials, at a neighbouring coverage (after a further search) and with other added elements were also tried here, first on a learned potential. The structure shown was missed by this coverage's own search, and found by a further search from a neighbouring coverage's lowest. The surface's own atoms could move, but none was added or lost. A structure didn't count if a molecule had come off, if two like added atoms had bonded, if one lay among the held atoms, or if it stood over 6 Å above the starting top. DFT calculated 24 of them and relaxed 20, with PET-MAD-S choosing the optimiser's steps. The lowest in this cell needn't be the real surface's form, nor one that it can reach.", "known_errors": "This kind's check against measurements passed for structures, and missed for energies and levels. In r²SCAN+rVV10, 25 bond lengths of adatoms on metals, Si and Ge were off by a mean 1.3% (0.03 Å), and the commonest site was right in all 30 layers, though for I on Ni(100) the lowest structure was a rebuilt one, and not the measured overlayer. It overbound H, O, Cl and I on metals by a mean 12% of the bond to the free atom (0.41 eV in 14 cases, against a mark of 8%), and by 28% in the four with a halogen. On those 14, rev-vdW-DF2 erred by 12% and RPBE by 5%. They take the lowest calculated coverage, which can be below the measured one. In r²SCAN+rVV10, eight changes of a work function, ionisation energy or electron affinity were off by a mean 38% (0.51 eV, against a mark of 25%), and 11 of 12 measured signs were right. The largest error was 87% (2.6 eV), for O on diamond, where the search found a rebuilt layer that the real surface needn't have. No binding energy was checked on a semiconductor. Against nine measured enthalpies of reactions among main-group gases, the bare electronic energies were off by a mean 2% (0.16 eV) in r²SCAN+rVV10, 8% in RPBE, 5% in rev-vdW-DF2 and 2% in HSE06. Against four of tungsten's fluorides, which also lack spin–orbit coupling, r²SCAN+rVV10 overbound by a mean 7% (0.9 eV). Removal energies haven't been checked against measurements, and aren't etch rates. They can jump by several eV between coverages, with how well the hole heals. Of about 1,600 whose remaining atoms another calculation also reached, a fifth were over 10% lower with the rest in its lowest known form. RPBE's removal energies can be far below the others'. In one test each on Si, TiN and HfO₂, relaxing the slabs in RPBE at its own volume raised them by 1, 5 and 19% (up to 0.65 eV), which closed under a fifth of that difference. A second search, twice as hard and from another seed, ended over 0.05 eV a cell above or below the first in 3 of 78 plain overlayers, and in 33 of 76 rebuilt layers. Those 33 differed by a median 3% of the mean reaction energy (0.04 eV), and four by over 10%. On the same structures and one k-point, VASP differed from our DFT code by a mean 0.7% in both 173 reaction energies (0.01 eV) and 100 removal energies (0.03 eV). Lower structures can still have been missed. A rebuilt layer's shift of levels depends on the structure that its search ended in, which all the methods share. In 76 such layers a second search moved it by a mean 22% (0.24 eV) in r²SCAN+rVV10, and by up to 2 eV, with a change of sign. It moved 78 plain overlayers' shifts by a mean 4%, and seven of those by 0.05 to 0.5 eV.", "lowest_structure_in_r²SCAN+rVV10": "Back bonds broken in the cell: 10. Added atoms that lie beneath a neighbour: 10. Atoms other than H, N, O, S and halogens that lie over 1.2 Å from the starting places that they best match: 4 P (up to 3.3 Å; 2 lifted by over 1.5 Å, and at most 2.0). New bonds among the surface's own atoms: 1 P–P.", "reaction_energies_eV (negative is downhill)": [{"reaction": "1/2 F₂(g) → F(surface)", "mean_from_the_starting_surface": {"r²SCAN+rVV10": -3.55, "RPBE": -3.01, "rev-vdW-DF2": -3.29, "HSE06": -3.36}, "methods_on_its_sign": "they agree", "mean_from_18_to_24_in_the_cell": {"r²SCAN+rVV10": -3.57, "RPBE": -3.04, "rev-vdW-DF2": -3.29, "HSE06": -3.38}}, {"reaction": "F(g) → F(surface)", "mean_from_the_starting_surface": {"r²SCAN+rVV10": -4.41, "RPBE": -3.99, "rev-vdW-DF2": -4.46, "HSE06": -4.13}, "methods_on_its_sign": "they agree"}, {"reaction": "HF(g) → F(surface) + 1/2 H₂(g)", "mean_from_the_starting_surface": {"r²SCAN+rVV10": -0.74, "RPBE": -0.32, "rev-vdW-DF2": -0.58, "HSE06": -0.45}, "methods_on_its_sign": "they agree"}], "taking_off_an_atom": {"about": "The energy to take one atom of the surface into the gas, alone or with ligands from within 5 Å. PET-MAD-S ranked up to 12 unlike atoms that have enough within that reach, mostly with only their own and the nearest others, and DFT relaxed what the easiest of those left behind. That had no further search, so each value is an upper bound on its reaction's energy in this cell. A lone atom was taken from a modified site. Bonds and moves are net changes, since a like atom can drop into the hole. Only these products were tried.", "from_this_surface": [{"leaves_as": "InF(g)", "its_unpaired_electrons_in_r²SCAN+rVV10": 0, "energy_eV": {"r²SCAN+rVV10": 2.93, "RPBE": 1.18, "rev-vdW-DF2": 2.06, "HSE06": 2.22}, "methods_on_the_sign": "they agree", "bonds_cut": {"In–P": 2, "In–F": 2}, "net_bonds_gained_by_the_rest": {"P–P": 1}, "its_ligands": "It had 1 of its 1 ligand already.", "atoms_tried": 6, "largest_move_of_the_rest_Å": 1.63}, {"leaves_as": "InF₃(g)", "its_unpaired_electrons_in_r²SCAN+rVV10": 0, "energy_eV": {"r²SCAN+rVV10": 4.04, "RPBE": 1.85, "rev-vdW-DF2": 3.23, "HSE06": 2.93}, "methods_on_the_sign": "they agree", "bonds_cut": {"In–P": 1, "In–F": 4}, "net_bonds_gained_by_the_rest": {"In–F": 1}, "its_ligands": "It had 3 of its 3 ligands already.", "atoms_tried": 6, "largest_move_of_the_rest_Å": 2.0}, {"leaves_as": "PF₃(g)", "its_unpaired_electrons_in_r²SCAN+rVV10": 0, "energy_eV": {"r²SCAN+rVV10": 1.44, "RPBE": 0.4, "rev-vdW-DF2": 0.9, "HSE06": 0.99}, "methods_on_the_sign": "they agree", "bonds_cut": {"P–P": 1, "In–P": 2, "P–F": 3}, "net_bonds_gained_by_the_rest": {"P–P": 1, "In–P": 1}, "its_ligands": "It had none of its 3 ligands, and took 3 from other atoms.", "atoms_tried": 6, "largest_move_of_the_rest_Å": 2.15}], "from_the_starting_surface": [{"leaves_as": "In(g)", "its_unpaired_electrons_in_r²SCAN+rVV10": 1, "energy_eV": {"r²SCAN+rVV10": 5.54, "RPBE": 4.17, "rev-vdW-DF2": 4.62, "HSE06": 5.3}, "methods_on_the_sign": "they agree", "bonds_cut": {"In–P": 3}, "net_bonds_gained_by_the_rest": {"P–P": 2, "In–P": -2}, "atoms_tried": 2, "largest_move_of_the_rest_Å": 1.55, "with_the_rest_in_its_lowest_known_form": {"about": "Another calculation reached a lower structure of the remaining atoms, by taking InO off the surface with added O (1 in the cell). Getting there from this one may take several hops, which weren't calculated.", "energy_eV": {"r²SCAN+rVV10": 5.02, "RPBE": 3.9, "rev-vdW-DF2": 4.41, "HSE06": 4.75}}}]}, "the_modified_layer": {"about": "All in r²SCAN+rVV10, as means over each group. For the surface's own atoms, two numbers are the values before and after the modification. Bonds are judged by distance. A back bond joins two of the starting surface's atoms, other than H and terminal groups, and counts as broken once it's 25% longer or another atom has gone into it. ICOHP (more negative for a stronger covalent bond, and not a bond energy) and the bond order ICOBI come from our DFT code's own, still provisional projection, and compare only between bonds of the same elements. Bader's charges are left out where their basins are in doubt. Löwdin's depend on the projection, and show only trends.", "added_atoms": [{"atoms": "8 F, bonded to 1 P", "height_over_those_Å": 0.75, "Bader_charge_e": -0.81, "Löwdin_charge_e": -0.41, "F–P": {"length_Å": 1.564, "range_Å": [1.52, 1.62], "ICOHP_eV": -9.47, "ICOBI": 0.66}}, {"atoms": "4 F, bonded to 2 In, with at least one of those over 0.6 Å above it", "height_over_those_Å": 0.13, "Bader_charge_e": -0.79, "Löwdin_charge_e": -0.52, "F–In": {"length_Å": 2.168, "range_Å": [2.06, 2.28], "ICOHP_eV": -3.15, "ICOBI": 0.31}}, {"atoms": "3 F, bonded to 2 In", "height_over_those_Å": 0.63, "Bader_charge_e": -0.78, "Löwdin_charge_e": -0.52, "F–In": {"length_Å": 2.166, "range_Å": [2.09, 2.28], "ICOHP_eV": -3.16, "ICOBI": 0.33}}, {"atoms": "3 F, bonded to 1 P, with at least one of those over 0.6 Å above it", "height_over_those_Å": -1.24, "Bader_charge_e": -0.84, "Löwdin_charge_e": -0.41, "F–P": {"length_Å": 1.601, "range_Å": [1.53, 1.64], "ICOHP_eV": -8.53, "ICOBI": 0.6}}, {"atoms": "2 F, bonded to 1 In and 1 P", "height_over_those_Å": 0.77, "Bader_charge_e": -0.81, "Löwdin_charge_e": -0.42, "F–In": {"length_Å": 2.267, "ICOHP_eV": -2.55, "ICOBI": 0.25}, "F–P": {"length_Å": 1.696, "ICOHP_eV": -6.89, "ICOBI": 0.49}}, {"atoms": "2 F, bonded to 1 In and 1 P, with at least one of those over 0.6 Å above it", "height_over_those_Å": -0.07, "Bader_charge_e": -0.82, "Löwdin_charge_e": -0.42, "F–P": {"length_Å": 1.678, "ICOHP_eV": -7.16, "ICOBI": 0.5}, "F–In": {"length_Å": 2.354, "range_Å": [2.28, 2.42], "ICOHP_eV": -2.02, "ICOBI": 0.19}}, {"atoms": "1 F, bonded to 1 In", "height_over_those_Å": 1.55, "Bader_charge_e": -0.72, "Löwdin_charge_e": -0.55, "F–In": {"length_Å": 1.939, "ICOHP_eV": -5.75, "ICOBI": 0.62}}, {"atoms": "1 F, bonded to 3 In, with at least one of those over 0.6 Å above it", "height_over_those_Å": -0.05, "Bader_charge_e": -0.8, "Löwdin_charge_e": -0.49, "F–In": {"length_Å": 2.272, "range_Å": [2.21, 2.38], "ICOHP_eV": -2.42, "ICOBI": 0.25}}], "lowest_and_highest_added_atom_over_the_starting_top_Å": [-1.41, 3.01], "mean_distance_to_the_nearest_like_added_atom_Å": {"F": 2.46}, "the_surface's_atoms": [{"atoms": "3 In, bonded to 1 F of the added atoms", "rise_Å": -0.09, "Bader_charge_e": [0.91, 1.18], "change_of_Löwdin_charge_e": 0.26, "back_bonds_an_atom": {"before": 3.7, "kept": 3.0, "broken": 0.7}, "kept_back_bonds": {"to": "P", "length_Å": [2.546, 2.533], "ICOHP_eV": [-4.53, -4.61], "ICOBI": [0.804, 0.803]}}, {"atoms": "4 In, bonded to 2 F of the added atoms", "rise_Å": 0.09, "Bader_charge_e": [0.9, 1.38], "change_of_Löwdin_charge_e": 0.42, "back_bonds_an_atom": {"before": 3.5, "kept": 2.5, "broken": 1.0}, "kept_back_bonds": {"to": "P", "length_Å": [2.544, 2.557], "ICOHP_eV": [-4.53, -4.53], "ICOBI": [0.803, 0.768]}}, {"atoms": "2 In, bonded to 3 F of the added atoms", "rise_Å": 0.25, "Bader_charge_e": [0.87, 1.47], "change_of_Löwdin_charge_e": 0.46, "back_bonds_an_atom": {"before": 3.0, "kept": 2.0, "broken": 1.0}, "kept_back_bonds": {"to": "P", "length_Å": [2.514, 2.522], "ICOHP_eV": [-4.81, -4.78], "ICOBI": [0.883, 0.83]}}, {"atoms": "1 In, bonded to 5 F of the added atoms", "rise_Å": 0.36, "Bader_charge_e": [0.87, 1.87], "change_of_Löwdin_charge_e": 0.78, "back_bonds_an_atom": {"before": 3.0, "kept": 1.0, "broken": 2.0}, "kept_back_bonds": {"to": "P", "length_Å": [2.518, 2.516], "ICOHP_eV": [-4.55, -4.77], "ICOBI": [0.799, 0.774]}}, {"atoms": "1 lifted P, bonded to 3 F of the added atoms", "rise_Å": 1.97, "Bader_charge_e": [-0.82, 2.37], "change_of_Löwdin_charge_e": 2.31, "back_bonds_an_atom": {"before": 3.0, "kept": 0.0, "broken": 3.0, "new": {"P": 1.0}}}, {"atoms": "1 P, bonded to 6 F of the added atoms", "rise_Å": 1.49, "Bader_charge_e": [-0.82, 4.02], "change_of_Löwdin_charge_e": 2.77, "back_bonds_an_atom": {"before": 3.0, "kept": 0.0, "broken": 3.0}}, {"atoms": "1 lifted P, bonded to 6 F of the added atoms", "rise_Å": 1.68, "Bader_charge_e": [-0.82, 4.02], "change_of_Löwdin_charge_e": 2.78, "back_bonds_an_atom": {"before": 3.0, "kept": 0.0, "broken": 3.0}}], "broken_back_bonds_in_the_cell": 10}, "levels_eV": {"about": "The edges are the highest filled and lowest empty levels on the mesh, from the vacuum over the top face. The whole slab's are often states of its untreated back, so the upper half's take only levels with a third or more of their weight above about the starting slab's middle, and can jump by 1 eV or more as a level crosses that share. They are a thin slab's, which may be surface states, and aren't the bulk's ionisation energy or electron affinity.", "edges": {"r²SCAN+rVV10": {"before": {"whole_slab": [-5.41, -4.01], "upper_half": [-5.41, -4.01]}, "after": {"whole_slab": [-6.25, -4.77], "upper_half": [-6.57, -4.77]}}, "HSE06": {"before": {"whole_slab": [-5.6, -3.83], "upper_half": [-5.6, -3.83]}, "after": {"whole_slab": [-6.52, -4.66], "upper_half": [-6.86, -4.66]}}}, "rise_of_the_vacuum_level_over_the_held_atoms'_potential": {"r²SCAN+rVV10": 0.77, "RPBE": 0.79, "rev-vdW-DF2": 0.84, "HSE06": 0.84}}, "other_structures": {"others_that_r²SCAN+rVV10_relaxed_to_within_0.01_to_0.2_eV_a_cell": 3, "some_with_other_sites_or_bonds (which needn't be the next lowest)": [{"r²SCAN+rVV10_energy_above_this_one_eV_a_cell": 1.2, "added_atoms": "12 F bonded to 1 P; 5 F bonded to 2 In; 2 F bonded to 2 In, with at least one of those over 0.6 Å above it; 2 F bonded to 3 In, with at least one of those over 0.6 Å above it; 1 F bonded to 1 In; 1 F bonded to 1 In and 1 P, with at least one of those over 0.6 Å above it; 1 F bonded to 1 P, with at least one of those over 0.6 Å above it. Broken bonds of the surface's own: 8."}, {"r²SCAN+rVV10_energy_above_this_one_eV_a_cell": 3.3, "added_atoms": "9 F bonded to 1 P; 9 F bonded to 2 In; 6 F bonded to 2 In, with at least one of those over 0.6 Å above it. Broken bonds of the surface's own: 12. New ones: 3."}]}, "structure": {"about": "Relaxed in r²SCAN+rVV10, in Cartesian Å, and without its 28 deepest atoms.", "cell": [[12.486, 0.0, 0.0], [0.0, 11.772, 0.0], [0.0, 0.0, 28.0]], "added": ["F 6.43 11.37 13.79", "F 10.08 9.26 13.75", "F 12.37 9.70 13.42", "F 5.93 3.57 13.37", "F 6.38 5.79 13.29", "F 5.56 9.37 13.13", "F 7.76 9.89 12.63", "F 7.84 4.32 12.26", "F 4.86 11.34 12.13", "F 4.61 4.98 12.07", "F 8.97 7.16 12.04", "F 7.07 0.07 11.65", "F 11.07 8.86 11.63", "F 1.89 10.59 11.16", "F 10.78 5.12 11.13", "F 6.05 3.47 11.12", "F 6.51 5.69 11.02", "F 6.17 9.84 11.00", "F 5.04 7.47 9.79", "F 7.99 1.76 9.77", "F 5.28 1.31 9.67", "F 10.66 1.41 9.65", "F 10.69 7.21 9.57", "F 7.86 7.54 9.37"], "others": ["P 11.01 9.91 12.75", "P 6.33 10.55 12.46", "P 10.74 0.11 12.28", "P 6.25 4.62 12.26", "P 1.79 7.44 10.93", "P 1.96 1.95 10.81", "In 0.27 0.13 10.52", "In 8.86 6.00 10.49", "In 8.98 0.06 10.40", "In 3.60 0.11 10.36", "In 3.66 5.95 10.22", "In 12.43 5.95 10.17", "In 6.35 2.84 8.69", "In 2.01 8.76 8.67", "In 6.25 8.78 8.61", "P 8.37 4.46 8.56", "P 12.44 10.30 8.54", "P 4.10 10.23 8.52", "P 8.33 10.36 8.49", "In 2.13 2.85 8.46", "P 4.22 4.33 8.43", "P 0.03 4.31 8.31", "In 10.37 3.00 8.22", "In 10.35 8.91 8.20", "In 4.19 11.73 6.46", "In 8.26 5.89 6.44", "P 2.09 7.41 6.43", "P 6.23 1.53 6.43", "In 0.04 11.73 6.43", "In 4.16 5.90 6.42", "P 6.22 7.42 6.40", "In 8.28 0.04 6.39"]}, "run_times": ["r²SCAN+rVV10 relaxation of the starting surface in our DFT code, with other functionals' single points (60 atoms): 1,436 s on 16 vCPUs (AMD EPYC 9755).", "r²SCAN+rVV10 relaxations of a gas in our DFT code, with other functionals' single points, 8 runs (1 to 4 atoms): 29 to 1,851 s each on 8 vCPUs (AMD EPYC, Intel Xeon).", "relaxations with the treatment undone, on the learned potential PET-MAD-S (1.6): 33 s on 16 vCPUs (Intel Xeon 6975P-C).", "r²SCAN+rVV10 relaxations of the surfaces that products leave behind, in our DFT code, with other functionals' single points, 2 runs (59 to 80 atoms): 1,341 to 3,367 s each on 16 vCPUs (AMD EPYC).", "HSE06 single points in our DFT code, from r²SCAN+rVV10's states (59 atoms): 3,872 s on 32 vCPUs (AMD EPYC 9755).", "basin hopping on the learned potentials PET-MAD-XS and PET-MAD-S (1.6), 5 runs (84 atoms): 1,506 to 2,744 s each on 16 vCPUs (AMD EPYC, Intel Xeon).", "random changes to structures, with no calculation, 2 runs: 6 s each on 4 vCPUs (AMD EPYC, Intel Xeon).", "relaxations with a learned potential, and not DFT, 7 runs (84 atoms): 2 to 53 s each on one shared H100.", "r²SCAN+rVV10 relaxations of a coverage's candidates in our DFT code, with other functionals' single points, 2 runs (84 atoms): 2,663 to 10,226 s each on 16 vCPUs (AMD EPYC, AMD EPYC 9755).", "r²SCAN+rVV10 relaxations of the surfaces that products leave behind, in our DFT code, with other functionals' single points, 2 runs (82 atoms): 1,971 to 4,511 s each on 32 vCPUs (AMD EPYC, AMD EPYC 9755).", "HSE06 single points in our DFT code, from r²SCAN+rVV10's states, 2 runs (82 atoms): 60 to 154 s each on one H100."]}